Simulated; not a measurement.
{"material": "amorphous W₇₀Si₁₉Ti₁₁", "nominal_atomic_percent": {"Si": 19.0, "Ti": 11.0, "W": 70.0}, "how_its_cells_were_made": "The learned potential PET-MAD-S 1.6 cooled 6 melts of about 100 atoms (starting temperature 3100 to 3700 K) at 35 to 41 K/ps, with its pressure corrected to DFT's, to 45% of their starting temperature, and then to 300 K in a few ps. VASP, in r²SCAN at one k-point, without spin, then relaxed each glass's atoms and volume at 0 K. So fast a quench leaves more disorder than a real glass has, and the composition may really crystallise or unmix.", "cell": "Number 5 of 6. One cell's values scatter about the glass's.", "atoms_in_the_cell": {"Si": 19, "Ti": 11, "W": 70}, "structure": {"method": "A learned potential's quench, relaxed in r²SCAN by VASP.", "cubic_cell_side_angstrom": 11.608, "positions_angstrom": {"Si": [[0.05, 1.81, 2.45], [8.55, 10.15, 4.52], [4.57, 1.03, 10.4], [3.95, 2.25, 0.78], [1.68, 11.38, 2.85], [1.2, 9.52, 7.92], [2.6, 5.38, 8.52], [4.57, 6.75, 1.4], [0.59, 3.28, 9.78], [10.35, 3.86, 1.63], [5.45, 9.14, 1.94], [11.49, 11.22, 9.17], [6.11, 8.44, 6.06], [9.5, 7.48, 10.56], [2.05, 2.93, 7.89], [4.88, 10.81, 6.79], [7.17, 4.61, 7.84], [0.08, 3.35, 5.72], [0.94, 5.06, 0.88]], "Ti": [[4.18, 6.65, 6.67], [2.97, 6.1, 11.01], [4.67, 11.6, 2.45], [11.21, 1.75, 7.72], [5.73, 4.66, 0.31], [10.49, 11.21, 3.22], [11.1, 6.26, 2.68], [2.86, 11.39, 0.42], [2.6, 2.09, 2.9], [3.2, 8.78, 0.34], [9.03, 0.97, 5.66]], "W": [[10.74, 10.59, 6.47], [5.38, 7.64, 10.77], [8.64, 5.65, 4.06], [7.01, 3.42, 4.97], [7.78, 0.71, 10.67], [2.87, 7.85, 8.94], [3.37, 10.6, 9.2], [8.34, 3.36, 11.51], [3.36, 4.48, 1.6], [7.53, 10.6, 1.7], [0.71, 9.15, 2.13], [9.7, 8.58, 1.77], [4.62, 3.98, 7.08], [1.88, 7.23, 4.58], [6.16, 0.01, 8.77], [7.71, 9.53, 9.95], [0.12, 7.38, 0.29], [1.01, 4.15, 3.35], [9.99, 8.97, 8.57], [9.14, 0.11, 8.58], [8.84, 5.91, 1.11], [5.26, 8.95, 8.51], [6.23, 3.02, 9.68], [7.45, 8.08, 0.59], [1.82, 1.11, 9.83], [10.6, 8.42, 4.25], [7.48, 2.0, 7.56], [8.87, 7.98, 6.07], [5.13, 5.71, 9.09], [5.19, 2.83, 3.0], [9.49, 6.09, 8.05], [5.88, 10.26, 4.3], [7.48, 7.99, 3.46], [10.88, 5.75, 5.31], [0.32, 7.13, 9.25], [5.8, 1.21, 5.68], [9.18, 3.32, 9.05], [1.12, 9.97, 4.88], [1.88, 0.18, 7.05], [9.2, 3.87, 6.38], [3.21, 9.38, 3.23], [7.68, 5.62, 10.19], [6.17, 5.54, 2.95], [4.81, 7.53, 4.08], [9.88, 2.79, 3.94], [1.96, 5.02, 6.09], [0.55, 1.11, 4.85], [1.09, 9.56, 10.57], [3.4, 0.12, 4.85], [6.4, 1.61, 0.98], [2.83, 2.61, 5.49], [0.03, 4.71, 7.9], [0.16, 7.7, 6.68], [7.59, 10.27, 6.99], [1.39, 2.7, 0.46], [6.66, 6.0, 5.74], [7.31, 7.43, 8.18], [7.48, 0.96, 3.48], [5.57, 10.42, 11.27], [10.57, 5.0, 10.69], [9.27, 1.3, 1.4], [2.18, 6.83, 2.13], [7.77, 3.55, 2.38], [3.82, 5.02, 4.29], [3.26, 9.08, 6.27], [10.49, 1.63, 10.63], [9.86, 10.33, 11.37], [3.56, 3.5, 10.02], [4.18, 1.52, 7.87], [0.25, 0.09, 0.63]]}}, "density": {"method": "The volume that VASP's r²SCAN gave after the learned potential's quench.", "known_error": "Against 31 measured amorphous metals it was 3% high on average, and its root-mean-square error in a change was 9%.", "g_per_cm3": 14.8}, "resistivity": {"method": "Calculated by the Kubo–Greenwood formula, in r²SCAN without spin, by our plane-wave PAW DFT code, at 500 eV on a shifted 3×3×3 mesh. The formula's delta function is broadened to a half-width of 0.1 eV at 1/e of its height. The conductivity is averaged over the axes. The structure is VASP's relaxed one, with no thermal motion, so the temperature enters only by the Fermi function. Spin–orbit coupling, localisation beyond the cell, and a real sample's impurities, voids and surfaces are left out.", "known_error": "It narrowly missed our bar on 93 measured amorphous metals with under 40% of Mn, Fe and Co. It was about 10% low on average, and the root-mean-square error of the logarithm was 26% (32% among films), against 53% for one constant. By a split made afterwards, the 71 that are based on transition metals give 21% against 28%, with 83% of clearly different pairs in the right order, where our bar is 85%. All ten that measure over 300 µΩ cm came out at 0.4 to 0.7 of that. Only one of the 93 held nitrogen, and none was a boride or phosphide of an early transition metal.", "at_300_k_microohm_cm": 175.0, "at_other_broadenings_microohm_cm": {"0.05 eV": 183.0, "0.2 eV": 168.0, "0.4 eV": 157.0}, "notes_on_the_results": {"cautions": ["Among the checked alloys that were calculated at 100 to 200 µΩ cm, one constant did as well as this method (22%), so a small difference from another such alloy may not be real."]}}, "density_of_states": {"method": "Our sums over the same levels, in r²SCAN without spin, by our plane-wave PAW DFT code, each broadened by exp(−x²/s²) with s = 0.15 eV, and counting both spins.", "known_error": "It wasn't checked against measurements. A measured Sommerfeld coefficient is larger than the bare one, by the electrons' coupling to vibrations and spins.", "at_the_fermi_level_per_ev_and_atom": 0.62}, "run_times": ["r²SCAN ground state and Kubo–Greenwood sums in our DFT code (100 atoms): 232 s on 16 vCPUs (AMD EPYC)."]}